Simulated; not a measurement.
{"formula": "Gd3AlO", "space_group": "Pm-3m", "property": "shifts of the vibrations at Γ with pressure", "method": {"name": "harmonic modes at Γ, from force constants by displacements in r²SCAN, in cells with 2% less and more volume, with the shape and atoms relaxed, in the same magnetic order", "program": "The DFT code, with our own scripts for the modes and their slopes", "known_error": "In our only test on a metal, Sb, the slope was nearly twice the measured one, while in 14 insulators without moments, half of 62 measured slopes, all under 10 cm⁻¹ per GPa, were met within 0.4."}, "notes": ["A Grüneisen parameter is −d ln ν/d ln V, and a slope is that times the frequency over the bulk modulus, both at zero pressure and 0 K.", "In our tests, two codes' Grüneisen parameters differed by up to 0.15 for lines above 170 cm⁻¹, and mostly by up to 0.4 for those from 90 to 150, and none under 90 was compared. For a line near 90 cm⁻¹ that pressure softens fast, they were −5.9 and −4.4.", "In our tests on 20 non-magnetic metals in r²SCAN, 1.5 times the k-points along each axis changed the highest line's Grüneisen parameter by 3% or less in 18, and by 10 and 14% in the other two.", "The magnetic order lowers the symmetry, and so splits some lines. Their means are given.", "The k-points can move a metal's low modes far: in our tests a denser mesh raised one by half in one metal, and made a large imaginary one real in another.", "The remaining notes are on the crystal's structure and ground state.", "r²SCAN can choose the wrong magnetic order in a metal."], "caution": "Some of these results are doubtful; see the notes after them.", "structure": {"cell": {"a": 4.781}, "sites": [["Gd", "3c", 0, 0.5, 0.5], ["Al", "1a", 0, 0, 0], ["O", "1b", 0.5, 0.5, 0.5]], "relaxed_in": "r²SCAN", "starting_structure": "a calculated one, made by putting other elements into a structure from the Materials Project or the Crystallography Open Database and relaxing it with the learned potential PET-OMat"}, "values": {"highest_mode_slope_cm-1_per_GPa": 9.8, "highest_mode_gruneisen_parameter": 2.09, "least_gruneisen_parameter_of_modes_from_50_cm-1": 0.8, "modes": [{"frequency_cm-1": 106, "symmetry": "T2u", "allowed_in": "neither Raman nor infrared", "gruneisen_parameter": 0.8, "slope_cm-1_per_GPa": 1.0, "kinetic_energy_and_motion": "Gd 100%"}, {"frequency_cm-1": 137, "symmetry": "T1u", "allowed_in": "infrared", "gruneisen_parameter": 1.4, "slope_cm-1_per_GPa": 2.3, "kinetic_energy_and_motion": "Gd 92%"}, {"frequency_cm-1": 173, "symmetry": "T1u", "allowed_in": "infrared", "gruneisen_parameter": 1.93, "slope_cm-1_per_GPa": 4.0, "kinetic_energy_and_motion": "Al 90%"}, {"frequency_cm-1": 396, "symmetry": "T1u", "allowed_in": "infrared", "gruneisen_parameter": 2.09, "slope_cm-1_per_GPa": 9.8, "kinetic_energy_and_motion": "O 93%; stretches Gd–O"}], "bulk_modulus_GPa": 84}, "ground_state": {"method": "r²SCAN", "program": "dft", "energy_above_hull_meV_per_atom": 20, "magnetic_order": "antiferromagnetic"}, "notes_on_the_results": {"notes": ["If it's really a metal, free electrons largely hide the infrared lines.", "A separate calculation of its harmonic spectrum, by frozen waves, found no imaginary mode at its own wavevectors.", "The remaining notes are on the crystal's structure and ground state.", "In its magnetic order, a distortion strains the crystal by up to 0.9%, which is averaged out in the structure that is given."]}, "run_times": {"this_property": ["r²SCAN relaxation in a fixed cell, 5 runs (10 atoms, 432 k-points, spin-polarised, 1 step): 11 to 16 s each on 16 vCPUs (AMD EPYC), summing to 66 s.", "r²SCAN finite-difference Γ-point phonons with their ground state, 3 runs (10 atoms, 432 k-points, spin-polarised): 11 to 14 min each on 16 vCPUs (Intel Xeon), summing to 38 min.", "Together these used 10 vCPU-hours."]}}